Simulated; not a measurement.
{"formula": "Mg2Rh2P", "space_group": "P4/mbm", "property": "electric field gradients and quadrupole couplings", "method": {"name": "r²SCAN", "program": "dft", "known_error": "In our tests on 74 crystals, 83 quadrupole couplings of various elements lay typically 10% from the measured ones, and within 25% four times in five, though small ones can be far off."}, "notes": ["The gradients are for atoms at rest. Vzz is the tensor's principal value of largest size. A coupling is the size of eQVzz/h, for the isotope's tabulated quadrupole moment Q (Stone, IAEA, INDC(NDS)-0833, 2021)."], "caution": "Some of these results are doubtful; see the notes after them.", "structure": {"cell": {"a": 6.053, "c": 4.291}, "sites": [["Mg", "4g", 0.1625, 0.6625, 0], ["Rh", "4h", 0.3412, 0.8412, 0.5], ["P", "2b", 0, 0, 0.5]], "relaxed_in": "r²SCAN", "starting_structure": "a calculated one from the Alexandria database"}, "values": {"sites": {"Mg": {"Vzz_1e21_V_per_m2": 1.93, "asymmetry": 0.18, "Vzz_axis": "at right angles to c", "isotope": "25Mg", "quadrupole_coupling_size_MHz": 9.28, "highest_NQR_line_MHz": 2.77}, "Rh": {"Vzz_1e21_V_per_m2": 5.62, "asymmetry": 0.47}, "P": {"Vzz_1e21_V_per_m2": 4.91, "asymmetry": 0.0}}}, "ground_state": {"method": "r²SCAN", "program": "dft", "energy_above_hull_meV_per_atom": 67, "magnetic_order": "none"}, "notes_on_the_results": {"notes": ["At Rh and P, a coarser mesh of k-points may change the gradient by up to a quarter, or by 0.04 × 10²¹ V/m² where it is small."]}, "run_times": {"this_property": ["r²SCAN single point with electric field gradients, 2 runs (10 atoms): 9 s (1,296 k-points) and 17 s (2,560 k-points) on 16 vCPUs (AMD EPYC)."]}}